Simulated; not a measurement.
{"material": "amorphous Al₀.₈Ta₀.₂O₁.₄₆N₀.₁₆ on GaN", "family": "amorphous insulators on GaN and silicon carbide", "design": {"channel": "GaN", "host": "Al", "guest": "Ta", "share": 0.2, "nitrogen": 0.1}, "what": "one periodic stack of amorphous Al₀.₈Ta₀.₂O₁.₄₆N₀.₁₆ and GaN(0001), with two interfaces", "formula": "Al37Ga120Ta9H18N128O75", "method": "Quenched from the melt with the learned potential PET-MAD, and partly relaxed in r²SCAN with the channel's inner planes held. The barriers use this stack's line-up, HSE06 edges for the channel, and dielectric-dependent PBE0 edges for the vibrating glass. The channel is two mirrored halves, whose backs are capped with hydrogen and face each other across a gap.", "check_against_measurements": {"summary": "Barriers for holes were compared with 18 photoemission values from three groups, mostly of simple oxides on GaN. A change of insulator within one group's values was 0.63 eV off, against 1.03 eV for predicting no change, but among the metal oxides alone it was hardly better than predicting no change. Barriers for electrons failed the same check (1.6 eV off, no better than no change), and oxynitrides, the interface's own dipole and the other properties are unchecked.", "properties": {"barrier for holes": {"bar": "missed, with an error in a change of 0.63 eV, where 0.5 was allowed and predicting no change gives 1.03", "least_change_taken_as_resolved": "0.65 eV"}}, "failed": {"barrier for electrons": "an error in a change of 1.63 eV, against a bar of 0.50 and 1.60 for predicting no change"}}, "known_limit": "Against 12 measured cases on GaN and SiC, ten of this method's conduction edges were within about 0.8 eV, as often high as low. MgO's was about 3 eV too low, and that of an oxide of Al and Ti 1.5 eV too high. So a change in the barrier for electrons between insulators was no better than predicting none.", "caveats": ["By our own rule, a cell is partly crystallised if its cations' strongest Bragg peak is over half a perfect crystal's. Glassy ones have 0.15 to 0.4 of it, and some lie between.", "The hybrid's gaps of these glasses can miss those of real films by about 2 eV either way. Silica's is 9.9 eV against a measured 8.9 (Afanas'ev and Stesmans, 2000), and MgO's barriers on GaN are 2.3 eV for holes and 0.1 for electrons, against a measured 1.2 and 2.8 (Supardan and colleagues, 2019)."], "against_photoemission": "This very pair wasn't compared. In the check's Al₂O₃ on GaN, the insulator's conduction edge over the channel's valence edge is 0.13 eV above the median of 3 series of measurements (whose values span 0.8 eV), and the barrier for holes is within 0.1 eV of the median of 2 series of measurements (whose values span 0.8 eV). Nitrogen moves the valence edge, and this design may miss by another amount.", "quench_ps": 14.1, "partly_crystallised": false, "strongest_bragg_peak_of_the_cations": 0.185, "barriers_ev": {"electrons": 2.276, "holes": 0.844}, "r2scan_gap_at_one_k_point_ev": 1.846, "largest_force_left_ev_angstrom": 0.053, "structure_from_learned_potential": {"lattice_angstrom": [[9.567, 5.524, 0.0], [-9.567, 5.524, 0.0], [0.0, 0.0, 45.728]], "sites_fractional": [["Ga", 0.0042, 0.4961, 0.6128], ["Ga", 0.1704, 0.839, 0.6141], ["Ga", 0.9972, 0.9925, 0.6118], ["Ga", 0.1576, 0.3253, 0.6128], ["Ga", 0.3285, 0.6586, 0.6159], ["Ga", 0.3301, 0.1637, 0.6124], ["Ga", 0.4998, 0.4945, 0.6131], ["Ga", 0.6587, 0.8328, 0.6169], ["Ga", 0.4962, 0.0002, 0.6118], ["Ga", 0.6704, 0.3316, 0.6118], ["Ga", 0.8395, 0.6675, 0.613], ["Ga", 0.8258, 0.1575, 0.6125], ["N", 0.1689, 0.6688, 0.601], ["N", 0.3326, 0.0012, 0.598], ["N", 0.1626, 0.1627, 0.5989], ["N", 0.3296, 0.4933, 0.6001], ["N", 0.4926, 0.8283, 0.6003], ["N", 0.5013, 0.3306, 0.5994], ["N", 0.6677, 0.6669, 0.602], ["N", 0.8274, 0.989, 0.5989], ["N", 0.6646, 0.1635, 0.5983], ["N", 0.8376, 0.5008, 0.5989], ["N", 0.0026, 0.8315, 0.5985], ["N", 0.9932, 0.3269, 0.5983], ["Ga", 0.1678, 0.6677, 0.5575], ["Ga", 0.3332, 0.0, 0.5561], ["Ga", 0.1661, 0.1663, 0.5564], ["Ga", 0.3327, 0.4995, 0.5571], ["Ga", 0.4992, 0.8322, 0.5574], ["Ga", 0.5002, 0.333, 0.5566], ["Ga", 0.6673, 0.6679, 0.5578], ["Ga", 0.832, 0.9978, 0.5567], ["Ga", 0.6667, 0.1662, 0.5561], ["Ga", 0.8344, 0.5005, 0.5565], ["Ga", 0.0007, 0.8332, 0.5563], ["Ga", 0.9989, 0.3324, 0.5563], ["N", 0.0, 0.5, 0.5428], ["N", 0.1667, 0.8333, 0.5428], ["N", 0.0, 0.0, 0.5428], ["N", 0.1667, 0.3333, 0.5428], ["N", 0.3333, 0.6667, 0.5428], ["N", 0.3333, 0.1667, 0.5428], ["N", 0.5, 0.5, 0.5428], ["N", 0.6667, 0.8333, 0.5428], ["N", 0.5, 0.0, 0.5428], ["N", 0.6667, 0.3333, 0.5428], ["N", 0.8333, 0.6667, 0.5428], ["N", 0.8333, 0.1667, 0.5428], ["Ga", 0.0, 0.5, 0.5], ["Ga", 0.1667, 0.8333, 0.5], ["Ga", 0.0, 0.0, 0.5], ["Ga", 0.1667, 0.3333, 0.5], ["Ga", 0.3333, 0.6667, 0.5], ["Ga", 0.3333, 0.1667, 0.5], ["Ga", 0.5, 0.5, 0.5], ["Ga", 0.6667, 0.8333, 0.5], ["Ga", 0.5, 0.0, 0.5], ["Ga", 0.6667, 0.3333, 0.5], ["Ga", 0.8333, 0.6667, 0.5], ["Ga", 0.8333, 0.1667, 0.5], ["N", 0.1667, 0.6667, 0.486], ["N", 0.3333, 1.0, 0.486], ["N", 0.1667, 0.1667, 0.486], ["N", 0.3333, 0.5, 0.486], ["N", 0.5, 0.8333, 0.486], ["N", 0.5, 0.3333, 0.486], ["N", 0.6667, 0.6667, 0.486], ["N", 0.8333, 1.0, 0.486], ["N", 0.6667, 0.1667, 0.486], ["N", 0.8333, 0.5, 0.486], ["N", 0.0, 0.8333, 0.486], ["N", 1.0, 0.3333, 0.486], ["Ga", 0.1667, 0.6667, 0.4432], ["Ga", 0.3333, 1.0, 0.4432], ["Ga", 0.1667, 0.1667, 0.4432], ["Ga", 0.3333, 0.5, 0.4432], ["Ga", 0.5, 0.8333, 0.4432], ["Ga", 0.5, 0.3333, 0.4432], ["Ga", 0.6667, 0.6667, 0.4432], ["Ga", 0.8333, 1.0, 0.4432], ["Ga", 0.6667, 0.1667, 0.4432], ["Ga", 0.8333, 0.5, 0.4432], ["Ga", 0.0, 0.8333, 0.4432], ["Ga", 1.0, 0.3333, 0.4432], ["N", 0.0, 0.5, 0.4292], ["N", 0.1667, 0.8333, 0.4292], ["N", 0.0, 0.0, 0.4292], ["N", 0.1667, 0.3333, 0.4292], ["N", 0.3333, 0.6667, 0.4292], ["N", 0.3333, 0.1667, 0.4292], ["N", 0.5, 0.5, 0.4292], ["N", 0.6667, 0.8333, 0.4292], ["N", 0.5, 0.0, 0.4292], ["N", 0.6667, 0.3333, 0.4292], ["N", 0.8333, 0.6667, 0.4292], ["N", 0.8333, 0.1667, 0.4292], ["Ga", 0.0, 0.5, 0.3864], ["Ga", 0.1667, 0.8333, 0.3864], ["Ga", 0.0, 0.0, 0.3864], ["Ga", 0.1667, 0.3333, 0.3864], ["Ga", 0.3333, 0.6667, 0.3864], ["Ga", 0.3333, 0.1667, 0.3864], ["Ga", 0.5, 0.5, 0.3864], ["Ga", 0.6667, 0.8333, 0.3864], ["Ga", 0.5, 0.0, 0.3864], ["Ga", 0.6667, 0.3333, 0.3864], ["Ga", 0.8333, 0.6667, 0.3864], ["Ga", 0.8333, 0.1667, 0.3864], ["N", 0.1667, 0.6667, 0.3724], ["N", 0.3333, 1.0, 0.3724], ["N", 0.1667, 0.1667, 0.3724], ["N", 0.3333, 0.5, 0.3724], ["N", 0.5, 0.8333, 0.3724], ["N", 0.5, 0.3333, 0.3724], ["N", 0.6667, 0.6667, 0.3724], ["N", 0.8333, 1.0, 0.3724], ["N", 0.6667, 0.1667, 0.3724], ["N", 0.8333, 0.5, 0.3724], ["N", 0.0, 0.8333, 0.3724], ["N", 1.0, 0.3333, 0.3724], ["H", 0.3333, 1.0, 0.3501], ["H", 0.1667, 0.1667, 0.3501], ["H", 0.3333, 0.5, 0.3501], ["H", 0.5, 0.8333, 0.3501], ["H", 0.6667, 0.6667, 0.3501], ["H", 0.6667, 0.1667, 0.3501], ["H", 0.8333, 0.5, 0.3501], ["H", 0.0, 0.8333, 0.3501], ["H", 1.0, 0.3333, 0.3501], ["Ga", 0.9952, 0.4988, 0.9998], ["Ga", 0.1672, 0.8347, 0.0006], ["Ga", 0.0049, 0.0075, 0.0013], ["Ga", 0.1664, 0.3436, 0.9973], ["Ga", 0.3286, 0.6609, 0.0077], ["Ga", 0.3383, 0.1687, 0.0002], ["Ga", 0.5028, 0.507, 0.9999], ["Ga", 0.6603, 0.8453, 0.0002], ["Ga", 0.5095, 0.9954, 0.0008], ["Ga", 0.6677, 0.3374, 0.9969], ["Ga", 0.8327, 0.6727, 0.0007], ["Ga", 0.8302, 0.1792, 0.9985], ["N", 0.163, 0.6657, 0.0138], ["N", 0.338, 0.9974, 0.0132], ["N", 0.1725, 0.1766, 0.0127], ["N", 0.3342, 0.4985, 0.0151], ["N", 0.4913, 0.8265, 0.0175], ["N", 0.5022, 0.3375, 0.0132], ["N", 0.6699, 0.6806, 0.0139], ["N", 0.8351, 0.0094, 0.0118], ["N", 0.6602, 0.1691, 0.0144], ["N", 0.8319, 0.5035, 0.0139], ["N", 0.0024, 0.8382, 0.0142], ["N", 0.0005, 0.3372, 0.0144], ["Ga", 0.1645, 0.6661, 0.0576], ["Ga", 0.3346, 0.9998, 0.0565], ["Ga", 0.1683, 0.1693, 0.0562], ["Ga", 0.3334, 0.4975, 0.0577], ["Ga", 0.5002, 0.8336, 0.0591], ["Ga", 0.5014, 0.3339, 0.056], ["Ga", 0.6671, 0.6686, 0.0566], ["Ga", 0.8337, 0.0019, 0.0561], ["Ga", 0.6662, 0.168, 0.0567], ["Ga", 0.8324, 0.4994, 0.0564], ["Ga", 0.9998, 0.8336, 0.057], ["Ga", 0.0003, 0.3335, 0.0565], ["N", 0.0, 0.5, 0.0708], ["N", 0.1667, 0.8333, 0.0708], ["N", 0.0, 0.0, 0.0708], ["N", 0.1667, 0.3333, 0.0708], ["N", 0.3333, 0.6667, 0.0708], ["N", 0.3333, 0.1667, 0.0708], ["N", 0.5, 0.5, 0.0708], ["N", 0.6667, 0.8333, 0.0708], ["N", 0.5, 0.0, 0.0708], ["N", 0.6667, 0.3333, 0.0708], ["N", 0.8333, 0.6667, 0.0708], ["N", 0.8333, 0.1667, 0.0708], ["Ga", 0.0, 0.5, 0.1136], ["Ga", 0.1667, 0.8333, 0.1136], ["Ga", 0.0, 0.0, 0.1136], ["Ga", 0.1667, 0.3333, 0.1136], ["Ga", 0.3333, 0.6667, 0.1136], ["Ga", 0.3333, 0.1667, 0.1136], ["Ga", 0.5, 0.5, 0.1136], ["Ga", 0.6667, 0.8333, 0.1136], ["Ga", 0.5, 0.0, 0.1136], ["Ga", 0.6667, 0.3333, 0.1136], ["Ga", 0.8333, 0.6667, 0.1136], ["Ga", 0.8333, 0.1667, 0.1136], ["N", 0.1667, 0.6667, 0.1276], ["N", 0.3333, 1.0, 0.1276], ["N", 0.1667, 0.1667, 0.1276], ["N", 0.3333, 0.5, 0.1276], ["N", 0.5, 0.8333, 0.1276], ["N", 0.5, 0.3333, 0.1276], ["N", 0.6667, 0.6667, 0.1276], ["N", 0.8333, 1.0, 0.1276], ["N", 0.6667, 0.1667, 0.1276], ["N", 0.8333, 0.5, 0.1276], ["N", 0.0, 0.8333, 0.1276], ["N", 1.0, 0.3333, 0.1276], ["Ga", 0.1667, 0.6667, 0.1704], ["Ga", 0.3333, 1.0, 0.1704], ["Ga", 0.1667, 0.1667, 0.1704], ["Ga", 0.3333, 0.5, 0.1704], ["Ga", 0.5, 0.8333, 0.1704], ["Ga", 0.5, 0.3333, 0.1704], ["Ga", 0.6667, 0.6667, 0.1704], ["Ga", 0.8333, 1.0, 0.1704], ["Ga", 0.6667, 0.1667, 0.1704], ["Ga", 0.8333, 0.5, 0.1704], ["Ga", 0.0, 0.8333, 0.1704], ["Ga", 1.0, 0.3333, 0.1704], ["N", 0.0, 0.5, 0.1844], ["N", 0.1667, 0.8333, 0.1844], ["N", 0.0, 0.0, 0.1844], ["N", 0.1667, 0.3333, 0.1844], ["N", 0.3333, 0.6667, 0.1844], ["N", 0.3333, 0.1667, 0.1844], ["N", 0.5, 0.5, 0.1844], ["N", 0.6667, 0.8333, 0.1844], ["N", 0.5, 0.0, 0.1844], ["N", 0.6667, 0.3333, 0.1844], ["N", 0.8333, 0.6667, 0.1844], ["N", 0.8333, 0.1667, 0.1844], ["Ga", 0.0, 0.5, 0.2272], ["Ga", 0.1667, 0.8333, 0.2272], ["Ga", 0.0, 0.0, 0.2272], ["Ga", 0.1667, 0.3333, 0.2272], ["Ga", 0.3333, 0.6667, 0.2272], ["Ga", 0.3333, 0.1667, 0.2272], ["Ga", 0.5, 0.5, 0.2272], ["Ga", 0.6667, 0.8333, 0.2272], ["Ga", 0.5, 0.0, 0.2272], ["Ga", 0.6667, 0.3333, 0.2272], ["Ga", 0.8333, 0.6667, 0.2272], ["Ga", 0.8333, 0.1667, 0.2272], ["N", 0.1667, 0.6667, 0.2412], ["N", 0.3333, 1.0, 0.2412], ["N", 0.1667, 0.1667, 0.2412], ["N", 0.3333, 0.5, 0.2412], ["N", 0.5, 0.8333, 0.2412], ["N", 0.5, 0.3333, 0.2412], ["N", 0.6667, 0.6667, 0.2412], ["N", 0.8333, 1.0, 0.2412], ["N", 0.6667, 0.1667, 0.2412], ["N", 0.8333, 0.5, 0.2412], ["N", 0.0, 0.8333, 0.2412], ["N", 1.0, 0.3333, 0.2412], ["H", 0.3333, 1.0, 0.2635], ["H", 0.1667, 0.1667, 0.2635], ["H", 0.3333, 0.5, 0.2635], ["H", 0.5, 0.8333, 0.2635], ["H", 0.6667, 0.6667, 0.2635], ["H", 0.6667, 0.1667, 0.2635], ["H", 0.8333, 0.5, 0.2635], ["H", 0.0, 0.8333, 0.2635], ["H", 1.0, 0.3333, 0.2635], ["N", 0.4042, 0.9777, 0.915], ["O", 0.1061, 0.8483, 0.7023], ["Al", 0.6605, 0.2866, 0.6868], ["O", 0.154, 0.822, 0.9593], ["Al", 0.9694, 0.229, 0.7759], ["Al", 0.5671, 0.6827, 0.892], ["O", 0.8763, 0.6696, 0.8623], ["O", 0.6173, 0.0749, 0.7583], ["O", 0.964, 0.6094, 0.7406], ["O", 0.1007, 0.4814, 0.71], ["Al", 0.8764, 0.5134, 0.6648], ["Al", 0.1509, 0.2226, 0.7161], ["N", 0.4843, 0.2474, 0.6969], ["Al", 0.1107, 0.4831, 0.9358], ["Al", 0.7838, 0.5156, 0.7334], ["O", 0.364, 0.8025, 0.8687], ["Al", 0.3395, 0.6608, 0.7799], ["Ta", 0.7212, 0.4811, 0.8836], ["O", 0.123, 0.2566, 0.7521], ["Al", 0.722, 0.115, 0.8358], ["Ta", 0.2594, 0.992, 0.9341], ["Ta", 0.2973, 0.0223, 0.6845], ["Al", 0.3939, 0.4863, 0.728], ["N", 0.3293, 0.726, 0.8155], ["O", 0.6078, 0.9408, 0.8183], ["Ta", 0.2741, 0.3421, 0.786], ["O", 0.8487, 0.0691, 0.756], ["N", 0.7044, 0.1549, 0.6992], ["O", 0.3173, 0.2131, 0.8015], ["Al", 0.4366, 0.9018, 0.8354], ["Al", 0.1571, 0.4549, 0.6763], ["O", 0.8639, 0.5341, 0.9148], ["O", 0.2276, 0.85, 0.7599], ["Ta", 0.969, 0.9674, 0.9256], ["O", 0.7044, 0.0863, 0.9107], ["O", 0.7866, 0.903, 0.936], ["O", 0.7911, 0.4609, 0.6982], ["Al", 0.6636, 0.5384, 0.9442], ["O", 0.0191, 0.8293, 0.9172], ["O", 0.7941, 0.1655, 0.7992], ["O", 0.3084, 0.5997, 0.6565], ["Al", 0.8298, 0.3782, 0.9401], ["O", 0.6783, 0.9151, 0.7106], ["Al", 0.9626, 0.1246, 0.6639], ["O", 0.1732, 0.4122, 0.961], ["O", 0.6032, 0.2546, 0.8026], ["O", 0.836, 0.8017, 0.6981], ["O", 0.5623, 0.0703, 0.8559], ["O", 0.8355, 0.673, 0.9597], ["O", 0.9888, 0.9834, 0.6531], ["O", 0.2091, 0.1045, 0.7057], ["O", 0.67, 0.3473, 0.7481], ["O", 0.5847, 0.8019, 0.6558], ["O", 0.4129, 0.1099, 0.7582], ["Al", 0.6479, 0.9381, 0.9335], ["Al", 0.9812, 0.5925, 0.8428], ["Al", 0.6734, 0.4184, 0.8208], ["O", 0.1909, 0.9004, 0.6525], ["Ta", 0.6664, 0.9517, 0.7783], ["O", 0.6838, 0.3914, 0.957], ["Al", 0.4103, 0.9501, 0.7476], ["O", 0.3785, 0.4764, 0.8147], ["Al", 0.3932, 0.3264, 0.676], ["O", 0.1634, 0.6022, 0.7718], ["O", 0.6415, 0.2925, 0.8968], ["O", 0.9746, 0.1468, 0.7018], ["O", 0.6018, 0.9392, 0.9702], ["O", 0.0429, 0.7199, 0.8154], ["Al", 0.7233, 0.252, 0.7726], ["O", 0.018, 0.4941, 0.6538], ["O", 0.3537, 0.532, 0.7615], ["Al", 0.0469, 0.5052, 0.7439], ["O", 0.2174, 0.6472, 0.9211], ["N", 0.6309, 0.5625, 0.9046], ["O", 0.4925, 0.4882, 0.6541], ["O", 0.9948, 0.5316, 0.9585], ["Al", 0.409, 0.4393, 0.8505], ["O", 0.3249, 0.1774, 0.6523], ["Al", 0.1415, 0.1476, 0.8782], ["O", 0.5742, 0.4396, 0.8491], ["Al", 0.6945, 0.7578, 0.72], ["O", 0.8079, 0.4364, 0.8445], ["N", 0.2826, 0.3845, 0.6966], ["O", 0.7124, 0.6204, 0.7411], ["Ta", 0.8019, 0.7334, 0.7798], ["N", 0.8083, 0.849, 0.8119], ["O", 0.7194, 0.3584, 0.6506], ["Al", 0.4877, 0.2623, 0.737], ["O", 0.1045, 0.5559, 0.8565], ["O", 0.6805, 0.7986, 0.7602], ["O", 0.4048, 0.3528, 0.7485], ["O", 0.7262, 0.8148, 0.8744], ["O", 0.0504, 0.023, 0.9614], ["O", 0.0995, 0.2947, 0.6521], ["Al", 0.9733, 0.8351, 0.6761], ["O", 0.5201, 0.7873, 0.9146], ["Al", 0.2827, 0.634, 0.8508], ["Al", 0.0736, 0.7964, 0.7394], ["Ta", 0.8667, 0.8321, 0.8498], ["O", 0.4934, 0.0241, 0.6517], ["O", 0.4181, 0.5908, 0.8679], ["O", 0.9562, 0.3567, 0.916], ["Ta", 0.5743, 0.9768, 0.684], ["O", 0.1945, 0.083, 0.9087], ["O", 0.0997, 0.2897, 0.803], ["O", 0.5274, 0.5401, 0.9617], ["O", 0.5189, 0.6346, 0.7074], ["Al", 0.4145, 0.1317, 0.7967], ["O", 0.8119, 0.2464, 0.9641], ["O", 0.9968, 0.1288, 0.9026], ["O", 0.7464, 0.5569, 0.7963], ["O", 0.4666, 0.8317, 0.7641], ["N", 0.4081, 0.9474, 0.7062], ["O", 0.8998, 0.6765, 0.6525], ["Al", 0.3614, 0.7911, 0.9067], ["O", 0.9712, 0.8396, 0.7618], ["O", 0.3484, 0.9679, 0.8127], ["O", 0.8562, 0.179, 0.8596], ["O", 0.0313, 0.993, 0.8588], ["O", 0.8035, 0.0967, 0.6504], ["O", 0.9094, 0.3421, 0.7597], ["Al", 0.4747, 0.629, 0.6699], ["Al", 0.8819, 0.199, 0.8962], ["Al", 0.2009, 0.7752, 0.7975], ["O", 0.2715, 0.2949, 0.8651], ["Al", 0.5678, 0.1087, 0.8938], ["O", 0.3538, 0.1302, 0.9611], ["Al", 0.9826, 0.6795, 0.94], ["Al", 0.8113, 0.0925, 0.7191]]}, "structure_after_r2scan": {"lattice_angstrom": [[9.567, 5.524, 0.0], [-9.567, 5.524, 0.0], [0.0, 0.0, 45.728]], "sites_fractional": [["Ga", 0.0056, 0.496, 0.6131], ["Ga", 0.1706, 0.8389, 0.6146], ["Ga", 0.9982, 0.9928, 0.6121], ["Ga", 0.1592, 0.3257, 0.613], ["Ga", 0.3299, 0.6587, 0.6162], ["Ga", 0.3313, 0.1635, 0.6128], ["Ga", 0.5008, 0.494, 0.6133], ["Ga", 0.6604, 0.8324, 0.6169], ["Ga", 0.4972, 0.9998, 0.6125], ["Ga", 0.6718, 0.3316, 0.6121], ["Ga", 0.8407, 0.6673, 0.6132], ["Ga", 0.8274, 0.1576, 0.6128], ["N", 0.1704, 0.6691, 0.6012], ["N", 0.3337, 0.0008, 0.5984], ["N", 0.1642, 0.163, 0.5991], ["N", 0.331, 0.4937, 0.6002], ["N", 0.494, 0.8285, 0.6006], ["N", 0.5026, 0.3304, 0.5996], ["N", 0.6688, 0.6665, 0.6019], ["N", 0.8286, 0.9894, 0.599], ["N", 0.6655, 0.1631, 0.5987], ["N", 0.8388, 0.5006, 0.599], ["N", 0.0033, 0.8317, 0.5986], ["N", 0.9949, 0.3271, 0.5985], ["Ga", 0.168, 0.6678, 0.5577], ["Ga", 0.3333, 0.0, 0.5564], ["Ga", 0.1663, 0.1664, 0.5567], ["Ga", 0.3327, 0.4994, 0.5573], ["Ga", 0.4991, 0.8323, 0.5576], ["Ga", 0.5003, 0.3329, 0.5568], ["Ga", 0.6675, 0.6679, 0.5579], ["Ga", 0.8322, 0.9979, 0.5568], ["Ga", 0.6667, 0.1661, 0.5564], ["Ga", 0.8346, 0.5005, 0.5567], ["Ga", 0.0008, 0.8333, 0.5565], ["Ga", 0.999, 0.3324, 0.5564], ["N", 0.0, 0.5, 0.5428], ["N", 0.1667, 0.8333, 0.5428], ["N", 0.0, 0.0, 0.5428], ["N", 0.1667, 0.3333, 0.5428], ["N", 0.3333, 0.6667, 0.5428], ["N", 0.3333, 0.1667, 0.5428], ["N", 0.5, 0.5, 0.5428], ["N", 0.6667, 0.8333, 0.5428], ["N", 0.5, 0.0, 0.5428], ["N", 0.6667, 0.3333, 0.5428], ["N", 0.8333, 0.6667, 0.5428], ["N", 0.8333, 0.1667, 0.5428], ["Ga", 0.0, 0.5, 0.5], ["Ga", 0.1667, 0.8333, 0.5], ["Ga", 0.0, 0.0, 0.5], ["Ga", 0.1667, 0.3333, 0.5], ["Ga", 0.3333, 0.6667, 0.5], ["Ga", 0.3333, 0.1667, 0.5], ["Ga", 0.5, 0.5, 0.5], ["Ga", 0.6667, 0.8333, 0.5], ["Ga", 0.5, 0.0, 0.5], ["Ga", 0.6667, 0.3333, 0.5], ["Ga", 0.8333, 0.6667, 0.5], ["Ga", 0.8333, 0.1667, 0.5], ["N", 0.1667, 0.6667, 0.486], ["N", 0.3333, 1.0, 0.486], ["N", 0.1667, 0.1667, 0.486], ["N", 0.3333, 0.5, 0.486], ["N", 0.5, 0.8333, 0.486], ["N", 0.5, 0.3333, 0.486], ["N", 0.6667, 0.6667, 0.486], ["N", 0.8333, 1.0, 0.486], ["N", 0.6667, 0.1667, 0.486], ["N", 0.8333, 0.5, 0.486], ["N", 0.0, 0.8333, 0.486], ["N", 1.0, 0.3333, 0.486], ["Ga", 0.1667, 0.6667, 0.4432], ["Ga", 0.3333, 1.0, 0.4432], ["Ga", 0.1667, 0.1667, 0.4432], ["Ga", 0.3333, 0.5, 0.4432], ["Ga", 0.5, 0.8333, 0.4432], ["Ga", 0.5, 0.3333, 0.4432], ["Ga", 0.6667, 0.6667, 0.4432], ["Ga", 0.8333, 1.0, 0.4432], ["Ga", 0.6667, 0.1667, 0.4432], ["Ga", 0.8333, 0.5, 0.4432], ["Ga", 0.0, 0.8333, 0.4432], ["Ga", 1.0, 0.3333, 0.4432], ["N", 0.0, 0.5, 0.4292], ["N", 0.1667, 0.8333, 0.4292], ["N", 0.0, 0.0, 0.4292], ["N", 0.1667, 0.3333, 0.4292], ["N", 0.3333, 0.6667, 0.4292], ["N", 0.3333, 0.1667, 0.4292], ["N", 0.5, 0.5, 0.4292], ["N", 0.6667, 0.8333, 0.4292], ["N", 0.5, 0.0, 0.4292], ["N", 0.6667, 0.3333, 0.4292], ["N", 0.8333, 0.6667, 0.4292], ["N", 0.8333, 0.1667, 0.4292], ["Ga", 0.0, 0.5, 0.3864], ["Ga", 0.1667, 0.8333, 0.3864], ["Ga", 0.0, 0.0, 0.3864], ["Ga", 0.1667, 0.3333, 0.3864], ["Ga", 0.3333, 0.6667, 0.3864], ["Ga", 0.3333, 0.1667, 0.3864], ["Ga", 0.5, 0.5, 0.3864], ["Ga", 0.6667, 0.8333, 0.3864], ["Ga", 0.5, 0.0, 0.3864], ["Ga", 0.6667, 0.3333, 0.3864], ["Ga", 0.8333, 0.6667, 0.3864], ["Ga", 0.8333, 0.1667, 0.3864], ["N", 0.1667, 0.6667, 0.3724], ["N", 0.3333, 1.0, 0.3724], ["N", 0.1667, 0.1667, 0.3724], ["N", 0.3333, 0.5, 0.3724], ["N", 0.5, 0.8333, 0.3724], ["N", 0.5, 0.3333, 0.3724], ["N", 0.6667, 0.6667, 0.3724], ["N", 0.8333, 1.0, 0.3724], ["N", 0.6667, 0.1667, 0.3724], ["N", 0.8333, 0.5, 0.3724], ["N", 0.0, 0.8333, 0.3724], ["N", 1.0, 0.3333, 0.3724], ["H", 0.3333, 1.0, 0.3501], ["H", 0.1667, 0.1667, 0.3501], ["H", 0.3333, 0.5, 0.3501], ["H", 0.5, 0.8333, 0.3501], ["H", 0.6667, 0.6667, 0.3501], ["H", 0.6667, 0.1667, 0.3501], ["H", 0.8333, 0.5, 0.3501], ["H", 0.0, 0.8333, 0.3501], ["H", 1.0, 0.3333, 0.3501], ["Ga", 0.9943, 0.4994, 0.999], ["Ga", 0.1692, 0.8362, 0.0011], ["Ga", 0.0047, 0.0081, 0.0011], ["Ga", 0.1659, 0.3447, 0.9974], ["Ga", 0.3277, 0.6586, 0.0062], ["Ga", 0.3402, 0.1705, 0.0002], ["Ga", 0.5056, 0.5088, 0.9997], ["Ga", 0.6621, 0.8433, 0.9998], ["Ga", 0.5095, 0.9947, 0.0015], ["Ga", 0.6753, 0.337, 0.9945], ["Ga", 0.8348, 0.6741, 0.0006], ["Ga", 0.8257, 0.1793, 0.9983], ["N", 0.1638, 0.6658, 0.0138], ["N", 0.3391, 0.9992, 0.0135], ["N", 0.1729, 0.1772, 0.0125], ["N", 0.3353, 0.498, 0.015], ["N", 0.4914, 0.8247, 0.0166], ["N", 0.5062, 0.3389, 0.0123], ["N", 0.6727, 0.6811, 0.0144], ["N", 0.8357, 0.0105, 0.012], ["N", 0.658, 0.1656, 0.0154], ["N", 0.8327, 0.5049, 0.0137], ["N", 0.0041, 0.8401, 0.0143], ["N", 0.9983, 0.3366, 0.014], ["Ga", 0.1646, 0.6659, 0.0572], ["Ga", 0.3348, 0.0002, 0.0566], ["Ga", 0.1683, 0.1694, 0.0559], ["Ga", 0.3336, 0.4978, 0.0574], ["Ga", 0.4999, 0.8332, 0.0586], ["Ga", 0.5025, 0.3343, 0.0553], ["Ga", 0.6677, 0.6687, 0.0566], ["Ga", 0.8338, 0.0023, 0.0558], ["Ga", 0.6659, 0.1678, 0.057], ["Ga", 0.8321, 0.4994, 0.056], ["Ga", 0.9997, 0.8337, 0.0569], ["Ga", 0.9997, 0.3335, 0.0562], ["N", 0.0, 0.5, 0.0708], ["N", 0.1667, 0.8333, 0.0708], ["N", 0.0, 0.0, 0.0708], ["N", 0.1667, 0.3333, 0.0708], ["N", 0.3333, 0.6667, 0.0708], ["N", 0.3333, 0.1667, 0.0708], ["N", 0.5, 0.5, 0.0708], ["N", 0.6667, 0.8333, 0.0708], ["N", 0.5, 0.0, 0.0708], ["N", 0.6667, 0.3333, 0.0708], ["N", 0.8333, 0.6667, 0.0708], ["N", 0.8333, 0.1667, 0.0708], ["Ga", 0.0, 0.5, 0.1136], ["Ga", 0.1667, 0.8333, 0.1136], ["Ga", 0.0, 0.0, 0.1136], ["Ga", 0.1667, 0.3333, 0.1136], ["Ga", 0.3333, 0.6667, 0.1136], ["Ga", 0.3333, 0.1667, 0.1136], ["Ga", 0.5, 0.5, 0.1136], ["Ga", 0.6667, 0.8333, 0.1136], ["Ga", 0.5, 0.0, 0.1136], ["Ga", 0.6667, 0.3333, 0.1136], ["Ga", 0.8333, 0.6667, 0.1136], ["Ga", 0.8333, 0.1667, 0.1136], ["N", 0.1667, 0.6667, 0.1276], ["N", 0.3333, 1.0, 0.1276], ["N", 0.1667, 0.1667, 0.1276], ["N", 0.3333, 0.5, 0.1276], ["N", 0.5, 0.8333, 0.1276], ["N", 0.5, 0.3333, 0.1276], ["N", 0.6667, 0.6667, 0.1276], ["N", 0.8333, 1.0, 0.1276], ["N", 0.6667, 0.1667, 0.1276], ["N", 0.8333, 0.5, 0.1276], ["N", 0.0, 0.8333, 0.1276], ["N", 1.0, 0.3333, 0.1276], ["Ga", 0.1667, 0.6667, 0.1704], ["Ga", 0.3333, 1.0, 0.1704], ["Ga", 0.1667, 0.1667, 0.1704], ["Ga", 0.3333, 0.5, 0.1704], ["Ga", 0.5, 0.8333, 0.1704], ["Ga", 0.5, 0.3333, 0.1704], ["Ga", 0.6667, 0.6667, 0.1704], ["Ga", 0.8333, 1.0, 0.1704], ["Ga", 0.6667, 0.1667, 0.1704], ["Ga", 0.8333, 0.5, 0.1704], ["Ga", 0.0, 0.8333, 0.1704], ["Ga", 1.0, 0.3333, 0.1704], ["N", 0.0, 0.5, 0.1844], ["N", 0.1667, 0.8333, 0.1844], ["N", 0.0, 0.0, 0.1844], ["N", 0.1667, 0.3333, 0.1844], ["N", 0.3333, 0.6667, 0.1844], ["N", 0.3333, 0.1667, 0.1844], ["N", 0.5, 0.5, 0.1844], ["N", 0.6667, 0.8333, 0.1844], ["N", 0.5, 0.0, 0.1844], ["N", 0.6667, 0.3333, 0.1844], ["N", 0.8333, 0.6667, 0.1844], ["N", 0.8333, 0.1667, 0.1844], ["Ga", 0.0, 0.5, 0.2272], ["Ga", 0.1667, 0.8333, 0.2272], ["Ga", 0.0, 0.0, 0.2272], ["Ga", 0.1667, 0.3333, 0.2272], ["Ga", 0.3333, 0.6667, 0.2272], ["Ga", 0.3333, 0.1667, 0.2272], ["Ga", 0.5, 0.5, 0.2272], ["Ga", 0.6667, 0.8333, 0.2272], ["Ga", 0.5, 0.0, 0.2272], ["Ga", 0.6667, 0.3333, 0.2272], ["Ga", 0.8333, 0.6667, 0.2272], ["Ga", 0.8333, 0.1667, 0.2272], ["N", 0.1667, 0.6667, 0.2412], ["N", 0.3333, 1.0, 0.2412], ["N", 0.1667, 0.1667, 0.2412], ["N", 0.3333, 0.5, 0.2412], ["N", 0.5, 0.8333, 0.2412], ["N", 0.5, 0.3333, 0.2412], ["N", 0.6667, 0.6667, 0.2412], ["N", 0.8333, 1.0, 0.2412], ["N", 0.6667, 0.1667, 0.2412], ["N", 0.8333, 0.5, 0.2412], ["N", 0.0, 0.8333, 0.2412], ["N", 1.0, 0.3333, 0.2412], ["H", 0.3333, 1.0, 0.2635], ["H", 0.1667, 0.1667, 0.2635], ["H", 0.3333, 0.5, 0.2635], ["H", 0.5, 0.8333, 0.2635], ["H", 0.6667, 0.6667, 0.2635], ["H", 0.6667, 0.1667, 0.2635], ["H", 0.8333, 0.5, 0.2635], ["H", 0.0, 0.8333, 0.2635], ["H", 1.0, 0.3333, 0.2635], ["N", 0.4085, 0.9832, 0.9157], ["O", 0.1142, 0.8497, 0.7029], ["Al", 0.6662, 0.2873, 0.6871], ["O", 0.1592, 0.8287, 0.9603], ["Al", 0.9771, 0.2323, 0.7766], ["Al", 0.5515, 0.676, 0.8911], ["O", 0.8712, 0.6761, 0.8621], ["O", 0.6238, 0.0762, 0.7592], ["O", 0.971, 0.6115, 0.7415], ["O", 0.1056, 0.4828, 0.7103], ["Al", 0.88, 0.5138, 0.665], ["Al", 0.1556, 0.2215, 0.7165], ["N", 0.4902, 0.2476, 0.6974], ["Al", 0.1028, 0.4904, 0.9367], ["Al", 0.7917, 0.5174, 0.7337], ["O", 0.3648, 0.805, 0.8691], ["Al", 0.3458, 0.6602, 0.7809], ["Ta", 0.7234, 0.4883, 0.8839], ["O", 0.1287, 0.2545, 0.7526], ["Al", 0.7253, 0.1189, 0.8367], ["Ta", 0.2594, 0.9938, 0.9336], ["Ta", 0.3025, 0.0218, 0.6851], ["Al", 0.4003, 0.4877, 0.7279], ["N", 0.3318, 0.7254, 0.8163], ["O", 0.6122, 0.9457, 0.8194], ["Ta", 0.2815, 0.3436, 0.7857], ["O", 0.8544, 0.0723, 0.7569], ["N", 0.7098, 0.1563, 0.6999], ["O", 0.3226, 0.2136, 0.8016], ["Al", 0.4399, 0.9027, 0.8358], ["Al", 0.163, 0.4553, 0.6769], ["O", 0.8679, 0.5498, 0.9142], ["O", 0.2352, 0.8517, 0.7604], ["Ta", 0.9765, 0.9753, 0.9231], ["O", 0.708, 0.086, 0.9121], ["O", 0.7871, 0.8936, 0.9281], ["O", 0.797, 0.4616, 0.6986], ["Al", 0.6653, 0.5581, 0.9443], ["O", 0.0398, 0.8417, 0.9175], ["O", 0.8012, 0.1699, 0.8003], ["O", 0.313, 0.6005, 0.6568], ["Al", 0.8102, 0.3816, 0.937], ["O", 0.686, 0.9171, 0.7107], ["Al", 0.9664, 0.1265, 0.6643], ["O", 0.1708, 0.4258, 0.9624], ["O", 0.608, 0.2568, 0.8032], ["O", 0.846, 0.8031, 0.698], ["O", 0.5676, 0.0771, 0.8573], ["O", 0.8408, 0.6871, 0.9595], ["O", 0.9919, 0.9857, 0.6532], ["O", 0.2159, 0.1052, 0.7064], ["O", 0.6777, 0.3504, 0.749], ["O", 0.5894, 0.8012, 0.6559], ["O", 0.4202, 0.1117, 0.7586], ["Al", 0.6497, 0.93, 0.9323], ["Al", 0.9794, 0.5992, 0.843], ["Al", 0.6709, 0.4198, 0.8213], ["O", 0.185, 0.8984, 0.653], ["Ta", 0.6736, 0.9532, 0.7795], ["O", 0.6773, 0.4095, 0.9563], ["Al", 0.4186, 0.9519, 0.7485], ["O", 0.394, 0.4826, 0.8133], ["Al", 0.3979, 0.3255, 0.6765], ["O", 0.1692, 0.6043, 0.7725], ["O", 0.6662, 0.3018, 0.9016], ["O", 0.9797, 0.1479, 0.7023], ["O", 0.619, 0.9421, 0.9695], ["O", 0.0434, 0.719, 0.8145], ["Al", 0.7302, 0.2538, 0.7733], ["O", 0.021, 0.4943, 0.6539], ["O", 0.3551, 0.5321, 0.7609], ["Al", 0.0543, 0.5074, 0.7444], ["O", 0.2114, 0.6537, 0.9214], ["N", 0.629, 0.5677, 0.9042], ["O", 0.4953, 0.4872, 0.6543], ["O", 0.9914, 0.5399, 0.9587], ["Al", 0.4056, 0.4374, 0.8494], ["O", 0.3301, 0.177, 0.6527], ["Al", 0.1386, 0.1567, 0.8794], ["O", 0.5705, 0.4352, 0.8506], ["Al", 0.7035, 0.7595, 0.7198], ["O", 0.8062, 0.4421, 0.8456], ["N", 0.2874, 0.3842, 0.697], ["O", 0.722, 0.6238, 0.7414], ["Ta", 0.8103, 0.7387, 0.7797], ["N", 0.8195, 0.8638, 0.8109], ["O", 0.7223, 0.3589, 0.6509], ["Al", 0.4955, 0.2641, 0.7376], ["O", 0.1, 0.5629, 0.858], ["O", 0.6884, 0.8015, 0.7604], ["O", 0.4142, 0.3565, 0.7487], ["O", 0.6908, 0.8003, 0.8686], ["O", 0.0335, 0.0225, 0.9607], ["O", 0.1037, 0.2961, 0.6524], ["Al", 0.9844, 0.8379, 0.6756], ["O", 0.5122, 0.7821, 0.9149], ["Al", 0.277, 0.6357, 0.8515], ["Al", 0.0815, 0.7988, 0.7399], ["Ta", 0.8507, 0.8329, 0.8501], ["O", 0.4935, 0.0215, 0.6526], ["O", 0.4011, 0.5791, 0.8682], ["O", 0.947, 0.3592, 0.918], ["Ta", 0.5809, 0.9785, 0.6846], ["O", 0.2004, 0.0938, 0.9087], ["O", 0.1092, 0.2971, 0.8034], ["O", 0.5342, 0.5679, 0.9625], ["O", 0.5264, 0.6356, 0.7074], ["Al", 0.4191, 0.1317, 0.7971], ["O", 0.792, 0.2705, 0.9678], ["O", 0.0113, 0.155, 0.9062], ["O", 0.7438, 0.5639, 0.7983], ["O", 0.474, 0.8328, 0.7654], ["N", 0.4145, 0.9486, 0.7069], ["O", 0.9027, 0.6762, 0.6525], ["Al", 0.3583, 0.7945, 0.9069], ["O", 0.9799, 0.8448, 0.7616], ["O", 0.3537, 0.9695, 0.8133], ["O", 0.8586, 0.1791, 0.8609], ["O", 0.0018, 0.9866, 0.8684], ["O", 0.8077, 0.0997, 0.6508], ["O", 0.9167, 0.3443, 0.7602], ["Al", 0.4794, 0.6291, 0.6701], ["Al", 0.8836, 0.2046, 0.8975], ["Al", 0.2029, 0.7697, 0.7973], ["O", 0.2666, 0.2886, 0.8619], ["Al", 0.575, 0.1141, 0.8953], ["O", 0.3475, 0.1312, 0.9612], ["Al", 0.9878, 0.6886, 0.9405], ["Al", 0.8174, 0.0945, 0.7198]]}, "definitions": "The barrier for holes is the channel's valence edge less the insulator's, and that for electrons is the insulator's conduction edge less the channel's. By our own rule, the glass's valence edge passes over one filled level for every 20 anions, which in oxides usually puts it 0.2 to 0.7 eV under the highest, and with nitrogen can put it further. Its conduction edge passes over up to as many empty levels that are spread over fewer than ten atoms.", "run_times": ["r²SCAN and HSE06 on the channel's crystal (4 atoms): 11 s on 16 vCPUs (Intel Xeon).", "melt, quench and vibrations of the glass with PET-MAD, 6 runs (118 atoms): 2,438 to 2,693 s each on 4 vCPUs (AMD EPYC).", "r²SCAN relaxation of the glass in the DFT code, 6 runs (118 atoms): 90 to 582 s each on 16 vCPUs (AMD EPYC, Intel Xeon).", "levels of the glass in the DFT code, once with HSE06 and twice with dielectric-dependent PBE0, 6 runs (118 atoms): 166 to 440 s each on 16 vCPUs (AMD EPYC, Intel Xeon).", "melt and quench of the insulator on the channel with PET-MAD, 10 runs (297 atoms): 1,401 to 1,637 s each on 16 vCPUs (AMD EPYC).", "r²SCAN relaxation of the stack in the DFT code, 10 runs (387 atoms): 356 to 1,116 s each on 16 vCPUs (AMD EPYC, Intel Xeon)."]}